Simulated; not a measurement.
{"formula": "Ba2Sr2Ca5", "space_group": "C2/m", "property": "Bader charges", "method": {"name": "r²SCAN, with Bader's analysis of the density", "program": "our DFT code", "known_error": "In our tests on over 100 crystals, our DFT code's and VASP's mean charges of an element differed by 0.01 e in the median, and by about 0.3 e at most, in perchlorates, where our DFT code's match a calculation with all the electrons."}, "notes": ["Sites are numbered by element in the order of the structure's list, and are given only where an element's atoms differ by 0.05 e or more.", "A Bader charge is not an oxidation state: in a salt it's usually smaller, and in an alloy it also counts how the atoms share the space.", "Our own script averages the atoms' charges, and gives any maximum of the density on a bond between two like atoms of a non-metal or metalloid to those atoms.", "Electrons between the atoms, as in an electride, count as an atom's unless the density has a maximum there."], "caution": "The crystal's structure or ground state is in some doubt; see the notes after the results.", "values": {"mean_charges_e": {"Ba": 0.26, "Sr": 0.63, "Ca": -0.36}, "charges_of_unlike_sites_e": {"Ca1": -0.59, "Ca2": -0.57, "Ca3": -0.03}, "mean_basin_volumes_Å3": {"Ba": 50.9, "Sr": 40.4, "Ca": 55.4}}, "structure": {"cell": {"a": 19.775, "b": 3.98, "c": 11.93, "beta": 101.67}, "sites": [["Ba", "4i", 0.1684, 0, 0.8819], ["Sr", "4i", 0.4905, 0, 0.6733], ["Ca", "2a", 0, 0, 0], ["Ca", "4i", 0.1702, 0, 0.5531], ["Ca", "4i", 0.1734, 0, 0.2344]], "relaxed_in": "r²SCAN", "starting_structure": "a calculated one from the Alexandria database"}, "ground_state": {"method": "r²SCAN", "program": "our DFT code", "energy_above_hull_meV_per_atom": 72, "magnetic_order": "antiferromagnetic"}, "notes_on_the_results": {"notes": ["The remaining notes are on the crystal's structure and ground state.", "DFT often gives a metal weak moments that the real one lacks, so this one's may not be real."]}, "run_times": {"this_property": ["Our DFT code, r²SCAN single point with Bader charges (18 atoms, 135 k-points, spin-polarised): 67 min on 16 vCPUs (AMD EPYC)."]}}